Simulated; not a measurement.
{"formula": "Cr2AlC", "space_group": "R3m", "property": "plasma frequency and Fermi velocity", "method": {"name": "r²SCAN", "program": "The DFT code and BoltzTraP2 26.3.1", "known_error": "In our tests on 28 metals, its plasma frequencies missed the measured ones by 13% in the median and were mostly too high, most of all in the magnets Fe and FeSn, at 1.7 and 2.6 times the measured."}, "notes": ["BoltzTraP2 interpolated the bands from 1584 irreducible k-points. The sums over the Fermi surface are at 300 K, without spin–orbit coupling, averaged over magnetic domains. The plasma frequency is Drude's, unscreened. All electrons are taken to have one mean free path λ, which isn't calculated. Correlations that make electrons heavier are left out.", "These are the figures of the magnetic order that is given, and can change much with that order.", "The remaining notes are on the crystal's structure and ground state.", "r²SCAN puts the magnetic metals Cr, Fe and Co too low in energy beside many of their compounds, so one that has been made can seem unstable, most of all where that element is among its competing phases.", "r²SCAN can give a metal moments that are too large, or that the real one lacks, and can choose the wrong order."], "caution": "The crystal's structure or ground state is in some doubt; see the notes after the results.", "structure": {"cell": {"a": 2.847, "c": 19.235}, "sites": [["Cr", "3a", 0, 0, 0], ["Cr", "3a", 0, 0, 0.2192], ["Al", "3a", 0, 0, 0.4424], ["C", "3a", 0, 0, 0.6099]], "relaxed_in": "r²SCAN", "starting_structure": "a calculated one from the Alexandria database"}, "values": {"plasma_frequency_eV": 2.82, "rms_fermi_velocity_1e5_m_per_s": 2.88, "resistivity_times_mean_free_path_1e-16_ohm_m2": 19.3, "lowest_plasma_frequency_eV": 0.97, "highest_plasma_frequency_eV": 3.39, "resistivity_times_mean_free_path_along_best_axis_1e-16_ohm_m2": 13.5, "resistivity_times_mean_free_path_along_worst_axis_1e-16_ohm_m2": 125}, "ground_state": {"method": "r²SCAN", "program": "dft", "energy_above_hull_meV_per_atom": 18, "magnetic_order": "antiferromagnetic"}, "notes_on_the_results": {"notes": ["The plasma frequency is 3.39 eV in the ab plane and 0.97 along c, with a root mean square of 2.82.", "The resistivity times λ is 13.5 × 10⁻¹⁶ Ω m² in the ab plane and 125 along c, with a harmonic mean of 19.3.", "The remaining notes are on the crystal's structure and ground state.", "The crystal lies 18 meV per atom above another structure of this formula, one from the Materials Project in space group P6_3/mmc.", "In its magnetic order, a distortion strains the crystal by up to 0.8% and shifts atoms by up to 0.03 Å, which is averaged out in the structure that is given."]}, "run_times": {"this_property": ["r²SCAN single point with band energies, 6 runs (8 atoms, 968 k-points, spin-polarised): from 15 s to 29 s (both of those: bands at 320 k-points) on 16 vCPUs (AMD EPYC), summing to 2.3 min.", "BoltzTraP2, band interpolation and Boltzmann transport, 3 runs (8 atoms, 10 bands): from 4 s (226 irreducible k-points) to 13 s (1,584 irreducible k-points) on 4 vCPUs (Intel Xeon), summing to 22 s.", "Together these used 38 vCPU-minutes."]}}